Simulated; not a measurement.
{"property": "binding of a point defect to a dislocation", "host": "Si", "host_structure": "diamond-cubic", "dislocation": "90° Shockley partial", "burgers_vector": "1/6⟨112⟩, 2.22 Å long", "line": "⟨110⟩", "glide_plane": "{111}", "form": "glide set, with the single-period reconstruction, which in r²SCAN lies 0.06 eV/Å above the lowest form found", "defect": "In in place of Si", "series": ["Substitutes for Si, and its vacancy, at the 90° Shockley partial (single period) in Si, by defect", "In in place of Si at the dislocations of Si, by dislocation", "Substitutional In at the 90° Shockley partial (single period) in diamond-cubic elements, by host"], "definition": "The defect's energy in the perfect crystal less that at its best place found at the core, each over the same cell without it, so that a positive value means attraction. The defect is defined by the atoms added and removed, and may take any shape. The main value has the Fermi level at the middle of each method's own gap, and on each side the charge that HSE06 makes stable there, among those found. The cores' own bands keep their filling.", "cell": "A periodic cell of 576 atoms, 15.4 Å long along the line, has two straight dislocations of opposite sign, joined by a ribbon of intrinsic stacking fault. Each lies 19 Å from the nearest other, and the cell was strained to cancel its mean stress, except along the line. One dislocation takes the defect.", "method": "Plane-wave PAW DFT in our DFT code, at 0 K, with no vibrations or spin–orbit coupling. Every run has a cutoff of 330 eV (the middle of its fade, and below the program's default for many elements) and Gaussian smearing of 0.01 eV. r²SCAN relaxed the structures, at its own lattice. The values in HSE06 and a dielectric-dependent r²SCAN hybrid (8.5% exact exchange, which is 1/ε∞ in r²SCAN) are single points on those. Each supercell's energy follows our DFT code's search for lower electronic states, magnetic ones included. The reference is a perfect supercell of 576 atoms with the same length along the line. Forces are under 0.02 eV/Å, at the k-point (¼, ¼, ¼). Charged cells have Kumagai and Oba's correction, with r²SCAN's static permittivity (a mean of 11.7), and the two cells are aligned by the potential at the atoms farthest from the cores. A charge counts only where our own test finds its carriers bound to the defect, and not spread through the cell or along a core. A carrier that only a hybrid's own relaxation would trap is missed.", "search": "At the core the learned potential PET-MAD made 64 relaxations, from unlike sites and from random leaps. At each charge of the main search another learned potential relaxed 44 starts. DFT relaxed 18 structures: the lowest of those and some sites picked for their strain or bonding, and at other charges its own lowest and some with a bond opened. The perfect crystal was searched likewise, with 3 in DFT.", "known_errors": "This kind of calculation missed its small check against measurements. In Si, r²SCAN binds neutral O 44% and neutral B 90% more strongly than measured, and neutral Au 53% more weakly, though measurements average over sites. A weaker check of sites, mostly against images of nitride alloys, passed with 9 of 10: in eight cases in GaN, AlN and diamond (four from one experiment) r²SCAN puts the solute on the observed side of the core, as its size alone would, and in GaN it picks the dislocation that gathers more Al, but not the one that gathers more Mg. Binding energies in other hosts, and the charge levels, are unchecked. In 15 repeats, a cell with 1.8 times the atoms changed r²SCAN's binding by 0.025 eV (3%) on average, and by up to 0.08 eV (20%) for a charged dopant in GaAs. In 5, a longer line changed it by 0.016 eV (1%) on average. In 29 random cases, two searches from different seeds, one twice as wide and neither with exchanges of atoms, gave main values within 0.05 eV in 25. For a vacancy and an interstitial in SiC they differed by 0.6 and 0.7 eV (19 and 66%). In 6 cases the energy at some charge differed by over 0.1 eV, so the other charges and the levels are less sure. On 67 bindings in 14 semiconductors, r²SCAN in VASP differed by 0.024 eV (2%) on average, and at most by 0.18 eV (43%), for Cu in InP. That leaves out five in which VASP ended in another spin state, and those in which it gave no value. In 58 tests of r²SCAN, PBEsol and RPBE on small cells, these settings gave forces within 0.5% of those at 600 eV with the default cores.", "charge": {"at_the_core": -1, "in_the_perfect_crystal": -1}, "binding_energy_eV": {"r²SCAN": 0.72, "HSE06": 0.74, "dielectric-dependent r²SCAN hybrid": 0.73}, "agreement": "All find attraction. They span 0.02 eV, or 3% of their mean size.", "by_charge": {"+3": {"r²SCAN at the core": "leaves holes in a band", "r²SCAN in the perfect crystal": "not calculated"}, "+1": {"r²SCAN at the core": "4 Si at 2.54–2.70 Å, 0.0 μB", "r²SCAN in the perfect crystal": "leaves holes in a band"}, "0": {"r²SCAN at the core": "4 Si at 2.54–2.66 Å, 1.0 μB", "r²SCAN in the perfect crystal": "4 Si at 2.51–2.55 Å, 1.0 μB", "binding_eV": {"r²SCAN": 0.65, "HSE06": 0.77}}, "−1": {"r²SCAN at the core": "4 Si at 2.54–2.59 Å, 0.0 μB", "r²SCAN in the perfect crystal": "4 Si at 2.51–2.52 Å, 0.0 μB", "binding_eV": {"r²SCAN": 0.72, "HSE06": 0.74}}}, "charge_levels": {"about": "Transitions between the charges that count, in eV above the perfect crystal's valence edge, so with no shallow, hydrogen-like ones. HSE06 has only the charges that r²SCAN makes stable in or near its gap, at the core or in the crystal. The core's are given only within the window in which the clean core stays neutral, as judged by the clean array's bands and by opening a bond to trap two carriers.", "r²SCAN": {"crystal's_gap": 0.77, "in_the_perfect_crystal": {"0/−1": 0.07}, "window": [0.08, 0.59], "at_the_core": "none found", "binding_eV_with_the_Fermi_level_at_the_window's_ends": [0.72, 0.72]}, "HSE06": {"crystal's_gap": 1.15, "in_the_perfect_crystal": {"0/−1": 0.13}, "window": [0.1, 0.98], "at_the_core": {"+1/−1": 0.17}, "binding_eV_with_the_Fermi_level_at_the_window's_ends": [0.84, 0.74]}}, "by_place": {"about": "r²SCAN's binding at each unlike place that it relaxed, with the charge −1 there and in the perfect crystal.", "columns": ["x from the core's middle (Å)", "y", "the clean site's volume (% over the crystal's)", "nearest atoms", "binding (eV)"], "rows": [[0.6, 3.4, 6.3, "4 Si at 2.54–2.59 Å", 0.72], [-1.6, 2.7, 5.6, "4 Si at 2.55–2.58 Å", 0.52], [-2.0, 0.4, 1.1, "4 Si at 2.52–2.57 Å", 0.39], [1.3, -0.4, -1.2, "4 Si at 2.52–2.61 Å", 0.38], [-1.0, -0.5, 0.0, "4 Si at 2.50–2.62 Å", 0.35], [-8.3, 9.9, 0.0, "4 Si at 2.51–2.52 Å", 0.01, "between the dislocations"], [-0.4, -3.7, -6.1, "4 Si at 2.47–2.51 Å", -0.47]]}, "structures_in_r²SCAN": {"about": "Of the main states. Atoms are given in Å from the guest, with z along the line, and at the core y normal to {111}. The crystal's nearest neighbours are 2.36 Å apart. A Löwdin charge depends on its basis, and suits only a comparison of the two places.", "clean_core": {"period_ang": 3.85, "in_7.70_ang_of_line": {"rings_of_3_4_5_or_7_atoms": {"5": 2, "7": 6}, "atoms_without_their_four_usual_neighbours": {}}, "shortest_and_longest_bonds_ang": {"Si–Si": [2.31, 2.45]}, "least_and_greatest_bond_angle_deg": [97, 134]}, "at_the_core": {"ang_from_the_core's_middle": 3.5, "side": "away from the extra half-plane (stretched)", "clean_site's_Voronoi_volume_percent_over_the_crystal's": 6.3, "clean_site's_neighbours": {"Si": 4}, "electron's_potential_energy_at_the_clean_site_over_the_far_atoms'_eV": -0.33, "nearest_atoms": "4 Si at 2.54–2.59 Å", "ang_off_its_site": 0.05, "host_atoms_that_moved_over_0.3_bonds": 0, "Lowdin_charge_e": -0.06, "moment_added_to_the_cell_muB": 0.0, "charge_correction_eV": 0.06, "atoms": ["In 0.00 0.00 0.00", "Si 1.35 -0.74 -2.02", "Si 1.35 -0.75 2.06", "Si 0.02 2.58 -0.04", "Si -2.46 -0.75 -0.22", "Si 1.67 -3.04 -1.57", "Si 0.06 0.02 3.85", "Si -3.47 0.12 1.73", "Si 0.05 0.02 -3.89", "Si -1.11 3.32 1.87", "Si 0.65 -3.93 0.45", "Si 3.51 0.17 -1.94", "Si -1.11 3.32 -1.98", "Si 3.52 0.16 1.97", "Si 2.25 3.35 -0.04", "Si -3.48 0.12 -2.13", "Si -2.72 -3.07 -0.52", "Si 1.67 -3.07 2.34"]}, "in_the_perfect_crystal": {"nearest_atoms": "4 Si at 2.51–2.52 Å", "ang_off_its_site": 0.0, "host_atoms_that_moved_over_0.3_bonds": 0, "Lowdin_charge_e": -0.07, "moment_added_to_the_cell_muB": 0.0, "charge_correction_eV": 0.06, "atoms": ["In 0.00 0.00 0.00", "Si 1.19 -0.84 2.05", "Si 1.19 -0.84 -2.05", "Si -2.37 -0.84 0.00", "Si 0.00 2.52 0.00", "Si 0.02 -0.01 3.88", "Si 0.02 -0.01 -3.88", "Si -3.38 -0.01 1.93", "Si -2.26 -3.17 0.00", "Si -3.38 -0.01 -1.93", "Si -1.11 3.19 1.93", "Si 2.23 3.19 0.00", "Si -1.11 3.19 -1.93", "Si 1.13 -3.17 1.96", "Si 1.13 -3.17 -1.96", "Si 3.37 -0.01 1.96", "Si 3.37 -0.01 -1.96"]}}, "run_times": ["r²SCAN relaxation of the host alone in the dipole's cell, with a search for lower electronic states, in our DFT code (576 atoms): 340 s on 32 vCPUs (AMD EPYC).", "a search of a defect's sites and shapes, with the learned potential PET-MAD, 2 runs (576 atoms): 135 to 145 s each on 16 vCPUs (Intel Xeon).", "r²SCAN relaxation of the defect in the dipole's cell, with a search for lower electronic states, in our DFT code, 18 runs (576 atoms): 26 to 121 s each on one H100.", "relaxations with a learned potential, and not DFT, 7 runs (576 atoms): 3 to 8 s each on one shared H100.", "HSE06 single point of the defect in the dipole's cell, with a search for lower electronic states, in our DFT code, 3 runs (576 atoms): 47 to 49 s each on one H100.", "HSE06 single point of the host alone in the dipole's cell, with a search for lower electronic states, in our DFT code (576 atoms): 47 s on one H200.", "r²SCAN relaxation of carriers that the clean core traps, in the dipole's cell, with a search for lower electronic states, in our DFT code, 2 runs (576 atoms): 328 to 1,663 s each on 32 vCPUs (AMD EPYC).", "dielectric-dependent r²SCAN hybrid single point of the defect in the dipole's cell, with a search for lower electronic states, in our DFT code (576 atoms): 65 s on one H100.", "dielectric-dependent r²SCAN hybrid single point of the host alone in the dipole's cell, with a search for lower electronic states, in our DFT code (576 atoms): 59 s on one H200.", "r²SCAN relaxation of the host alone in the perfect supercell, with a search for lower electronic states, in our DFT code (576 atoms): 321 s on 32 vCPUs (AMD EPYC).", "r²SCAN relaxation of the defect in the perfect supercell, with a search for lower electronic states, in our DFT code, 3 runs (576 atoms): 489 to 1,860 s each on 32 vCPUs (AMD EPYC).", "HSE06 single point of the defect in the perfect supercell, with a search for lower electronic states, in our DFT code (576 atoms): 55 s on one H200.", "HSE06 single point of the host alone in the perfect supercell, with a search for lower electronic states, in our DFT code (576 atoms): 47 s on one H100.", "HSE06 single point of the defect in the perfect supercell, with a search for lower electronic states, in our DFT code (576 atoms): 46 s on one H100.", "dielectric-dependent r²SCAN hybrid single point of the defect in the perfect supercell, with a search for lower electronic states, in our DFT code (576 atoms): 61 s on one H200.", "dielectric-dependent r²SCAN hybrid single point of the host alone in the perfect supercell, with a search for lower electronic states, in our DFT code (576 atoms): 56 s on one H200."]}